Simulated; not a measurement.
{"formula": "NbC", "space_group": "Fm-3m", "property": "relaxed structure and ground state", "method": {"name": "HSEsol", "program": "dft", "in_general": "The crystal is relaxed with density functional theory in a plane-wave PAW code, using HSEsol, a hybrid of PBEsol with a quarter of exact exchange at short range, with spin. DFT starts from a learned potential's guess (PET-MAD or PET-OMat) where that lies near the starting structure, and from the starting structure too where the guess goes far. A few collinear magnetic orders are tried wherever a moment survives, and the relaxation keeps the starting symmetry unless such an order lowers it. All this is at 0 K, for perfectly ordered crystals, without zero-point energy, spin–orbit coupling, a Hubbard U or long-range dispersion forces. Here r²SCAN relaxes each crystal first and searches its magnetic orders. HSEsol then relaxes it again on a coarser k-mesh, and its energy is corrected to the usual mesh by the change that r²SCAN shows between the two. In HSE06, where we tested it, that leaves an error of about 2 meV per atom in an insulator, and up to 20 in a metal. Where both functionals give a crystal no moments and a gap of over 0.15 eV, and r²SCAN shows that the coarser mesh displaces its structure, that is corrected in the same way.", "caveats": ["HSEsol keeps HSE06's screening length, which HSE06's authors chose partly by its agreement with 13 solids' measured band gaps."]}, "notes": ["HSEsol began from r²SCAN's result, and ran on a coarser k-mesh. Its energy is corrected to the usual mesh by the change that r²SCAN shows between the two, which in a metal leaves it uncertain by 5 to 20 meV per atom."], "values": {"volume_Å3_per_atom": 10.88, "density_g_per_cm3": 8.0, "formation_energy_eV_per_atom": -0.707, "band_gap_eV": 0.0, "magnetic_order": "none"}, "structure": {"cell": {"a": 4.432}, "sites": [["Nb", "4a", 0, 0, 0], ["C", "4b", 0.5, 0.5, 0.5]], "relaxed_in": "HSEsol", "starting_structure": "a measured one from the Crystallography Open Database", "before_relaxation": {"space_group": "Fm-3m", "cell": {"a": 4.469}, "sites": [["Nb", "4a", 0, 0, 0], ["C", "4b", 0.5, 0.5, 0.5]]}}, "measured": ["Measured at an unlisted temperature: a = 4.469 Å (Wyckoff, Crystal Structures, volume 1, 1963; COD 9008682). The relaxed volume is 2.5% smaller."], "notes_on_the_results": {"notes": ["Relaxed NbC: space group Fm-3m, 2 atoms in the primitive cell, 10.88 Å³ per atom, 8.00 g/cm³", "Neighbours: Nb has 6 C at 2.22 Å and 12 Nb at 3.13 Å [NbC₆ octahedron]. C has 6 Nb at 2.22 Å.", "Formation energy: −0.707 eV per atom, from bcc Nb (space group Im-3m) and graphite (space group P6_3/mmc).", "Magnetism: no moments. No lower state with moments came from a search in r²SCAN, or from a start with high spins in HSEsol.", "r²SCAN had relaxed the crystal to 11.25 Å³ per atom.", "Band gap (HSEsol): none, so it is a metal."]}, "run_times": {"this_calculation": ["r²SCAN single point, 6 runs (2 atoms): from 1 s (13×13×13 k-mesh, light settings) to 6 s (21×21×21 k-mesh) on 4 vCPUs (Intel Xeon), summing to 17 s.", "r²SCAN relaxation, 2 runs (2 atoms): 4 s (21×21×21 k-mesh, 2 steps) and 12 s (16×16×16 k-mesh, 5 steps) on 4 vCPUs (Intel Xeon).", "HSEsol single point, 3 runs (2 atoms, 12×12×12 k-mesh): from 19 s to 30 s (spin-polarised) on 16 vCPUs, summing to 77 s.", "HSEsol relaxation (2 atoms, 12×12×12 k-mesh, 5 steps): 65 s on 16 vCPUs (Intel Xeon).", "Together these used 40 vCPU-minutes."]}}